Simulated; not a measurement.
{"formula": "BaAgP", "space_group": "P6_3/mmc", "property": "spin–orbit splittings at the band edges", "method": {"name": "r²SCAN with spin–orbit coupling", "program": "dft", "known_error": "In our tests on 11 semiconductors with no atom heavier than tellurium, r²SCAN's split-off energies were typically 5% under the measured ones (in Carrier and Wei, arXiv:cond-mat/0403409), while its gaps are usually too narrow, and its spin splittings have had only one test against measurement (Sakano et al., arXiv:1205.3005)."}, "notes": ["The bands, and so the gap, were made self-consistent with spin–orbit coupling, with no atom moved.", "The crystal has an inversion, which with time reversal keeps every level twofold, so no band's spins are split."], "caution": "The crystal's structure or ground state is in some doubt; see the notes after the results.", "values": {"r²SCAN_gap_without_the_coupling_eV": 0.41, "r²SCAN_gap_with_the_coupling_eV": 0.39, "valence_top_at": "Γ", "conduction_bottom_at": "M", "valence_spin_splitting_meV": 0, "valence_spin_splitting_coefficient_α_eV_Å": 0, "conduction_spin_splitting_meV": 0, "conduction_spin_splitting_coefficient_α_eV_Å": 0}, "structure": {"cell": {"a": 4.483, "c": 8.865}, "sites": [["Ba", "2a", 0, 0, 0], ["Ag", "2c", "1/3", "2/3", 0.25], ["P", "2d", "1/3", "2/3", 0.75]], "relaxed_in": "r²SCAN+rVV10", "starting_structure": "a measured one from the Crystallography Open Database"}, "ground_state": {"method": "r²SCAN+rVV10", "program": "dft", "energy_above_hull_meV_per_atom": 0, "magnetic_order": "none"}, "notes_on_the_results": {"notes": ["Without the coupling, neither edge is a threefold level that lies clear of the other bands, so no split-off energy is given.", "The remaining notes are on the crystal's structure and ground state.", "In r²SCAN+rVV10, a gap as narrow as this crystal's is often half the real one, or less."]}, "run_times": {"this_property": ["r²SCAN single point, 2 runs (6 atoms): 2 s (75 k-points) and 8 s (405 k-points) on 4 vCPUs.", "r²SCAN single point with band energies, 2 runs (6 atoms, 196 k-points): 4 s (bands at 8 k-points) and 5 s (bands at 77 k-points) on 4 vCPUs (AMD EPYC).", "r²SCAN+SOC single point with band energies (6 atoms, 108 k-points, with a search for the band edges): 18 s on 16 vCPUs (AMD EPYC).", "Together these used 6.1 vCPU-minutes."]}}